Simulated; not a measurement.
{"formula": "GaAlP2", "space_group": "I-42d", "property": "Raman spectrum", "method": {"name": "harmonic modes at Γ, from force constants, Born charges and Raman tensors by perturbation theory in r²SCAN, with Placzek's formula for a powder's areas at 532 nm and 300 K, off resonance", "program": "The DFT code, with our own scripts for the modes, their symmetries and their areas", "known_error": "In our tests on 40 insulators, half of 110 measured Raman lines were met within 1.4%, and nine in ten within 7%; the line of largest area was the one that is measured strongest in 8 of 10 crystals (whose spectra we took from memory), and no efficiency was set against a measured one."}, "notes": ["Strongest means of largest area. Widths aren't calculated, and a narrow line may stand taller.", "Only a few kinds of bond are examined in naming a mode's motion, so it may also stretch others.", "Stability away from Γ wasn't calculated.", "The remaining notes are on the crystal's structure and ground state.", "The gap in r²SCAN is typically 20 to 30% too narrow, by our tests."], "caution": "Some of these results are doubtful; see the notes after them.", "structure": {"cell": {"a": 5.465, "c": 10.935}, "sites": [["Ga", "4a", 0, 0, 0], ["Al", "4b", 0, 0, 0.5], ["P", "8d", 0.2496, 0.25, 0.125]], "relaxed_in": "r²SCAN", "starting_structure": "a calculated one from the Alexandria database"}, "values": {"lines_allowed_by_symmetry": 13, "strongest_line_cm-1": 352, "strongest_line_percent_of_area": 26, "strongest_line_efficiency_1e-9_per_cm_per_sr": 170, "total_efficiency_1e-9_per_cm_per_sr": 650, "lines": [{"frequency_cm-1": 121, "symmetry": "E", "area_percent_of_strongest": "<1", "kinetic_energy_and_motion": "Ga 68%, P 23%"}, {"frequency_cm-1": 146, "symmetry": "B1", "area_percent_of_strongest": "<1", "kinetic_energy_and_motion": "Ga 68%, P 17%, Al 15%"}, {"frequency_cm-1": 156, "symmetry": "B2", "area_percent_of_strongest": 3, "kinetic_energy_and_motion": "Ga 37%, Al 35%, P 28%"}, {"frequency_cm-1": 185, "symmetry": "E", "area_percent_of_strongest": 8, "kinetic_energy_and_motion": "P 40%, Al 38%, Ga 22%"}, {"frequency_cm-1": 274, "symmetry": "E", "area_percent_of_strongest": 11, "kinetic_energy_and_motion": "Ga 44%, Al 33%, P 23%; stretches Ga–P"}, {"frequency_cm-1": 323, "symmetry": "B1", "area_percent_of_strongest": 3, "kinetic_energy_and_motion": "Al 35%, P 33%, Ga 32%; stretches Ga–P"}, {"frequency_cm-1": 329, "symmetry": "A1", "area_percent_of_strongest": 72, "kinetic_energy_and_motion": "P 100%"}, {"frequency_cm-1": 352, "symmetry": "E", "area_percent_of_strongest": 100, "kinetic_energy_and_motion": "P 80%, Ga 20%; stretches Ga–P"}, {"frequency_cm-1": 369, "symmetry": "B2", "area_percent_of_strongest": 91, "kinetic_energy_and_motion": "P 79%, Ga 19%; stretches Ga–P"}, {"frequency_cm-1": 408, "symmetry": "E", "area_percent_of_strongest": 30, "kinetic_energy_and_motion": "Al 51%, P 48%; stretches Al–P"}, {"frequency_cm-1": 434, "symmetry": "E", "area_percent_of_strongest": 38, "kinetic_energy_and_motion": "Al 52%, P 47%; stretches Al–P"}, {"frequency_cm-1": 435, "symmetry": "B1", "area_percent_of_strongest": 12, "kinetic_energy_and_motion": "P 50%, Al 50%; stretches Al–P"}, {"frequency_cm-1": 445, "symmetry": "B2", "area_percent_of_strongest": 10, "kinetic_energy_and_motion": "P 55%, Al 45%; stretches Al–P"}], "optical_modes_by_where_symmetry_allows_them": {"Raman": "A1 + 3B1", "Raman and infrared": "3B2 + 6E", "neither Raman nor infrared": "2A2"}, "mean_electronic_permittivity": 8.29}, "ground_state": {"method": "r²SCAN", "program": "dft", "energy_above_hull_meV_per_atom": 4, "magnetic_order": "none"}, "notes_on_the_results": {"notes": ["The line at 369 cm⁻¹ is 91% as strong as the strongest, so a small error could make them change places.", "With a least direct gap of only 1.91 eV in r²SCAN, the Raman strengths are rough, and in our test a gap of 1.2 eV gave ZnO the wrong strongest line. They grow fast as a gap narrows, so any error in the gap shows in them, and a laser of 2.33 eV that is near the real gap, or above it, gives other strengths, by resonance.", "Polar modes are given at their transverse frequencies, with only the Raman area that is scattered within about 15 cm⁻¹ of those. Their longitudinal and oblique waves scatter at other frequencies, up to 476 cm⁻¹, and are left out of the lines, the total and the shares."]}, "run_times": {"this_property": ["r²SCAN DFPT Γ-point phonons, permittivity and Born charges with their ground state (8 atoms, 5×5×5 k-mesh, further k-points of its own for the field's response): 27 s on 16 vCPUs (AMD EPYC).", "r²SCAN DFPT Raman tensors and χ⁽²⁾ with their ground state (8 atoms, 5×5×5 k-mesh, 8×8×8 k-mesh for the density and further k-points of its own for the field's response): 97 s on 16 vCPUs (AMD EPYC).", "Together these used 33 vCPU-minutes."]}}